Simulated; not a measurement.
{"property": "binding of a point defect to a dislocation", "host": "Si", "host_structure": "diamond-cubic", "dislocation": "perfect 60° dislocation", "burgers_vector": "1/2⟨110⟩, 3.85 Å long", "line": "⟨110⟩", "glide_plane": "{111}", "form": "glide set, with a 5/7 ring and its core atoms paired along the line (rings as seen along the line)", "defect": "Cu in place of Si", "series": ["Substitutes for Si, and its vacancy, at the perfect 60° dislocation (glide set) in Si, by defect", "Cu in place of Si at the dislocations of Si, by dislocation", "Substitutional Cu at the perfect 60° dislocation (glide set) in diamond-cubic elements, by host"], "definition": "The defect's energy in the perfect crystal less that at its best place found at the core, each over the same cell without it, so that a positive value means attraction. The defect is defined by the atoms added and removed, and may take any shape. The main value has the Fermi level at the middle of each method's own gap, and on each side the charge that HSE06 makes stable there, among those found. The cores' own bands keep their filling.", "cell": "A periodic cell of 576 atoms, 15.4 Å long along the line, has two straight dislocations of opposite sign. Each lies 18 Å from the nearest other, and the cell was strained to cancel its mean stress, except along the line. They were begun undissociated, and the cell is too small for widely split partials. One dislocation takes the defect.", "method": "Plane-wave PAW DFT in our DFT code, at 0 K, with no vibrations or spin–orbit coupling. Every run has a cutoff of 330 eV (the middle of its fade, and below the program's default for many elements) and Gaussian smearing of 0.01 eV. r²SCAN relaxed the structures, at its own lattice. The values in HSE06 and a dielectric-dependent r²SCAN hybrid (8.5% exact exchange, which is 1/ε∞ in r²SCAN) are single points on those. Each supercell's energy follows our DFT code's search for lower electronic states, magnetic ones included. The reference is a perfect supercell of 576 atoms with the same length along the line. Forces are under 0.02 eV/Å, at the k-point (¼, ¼, ¼). Charged cells have Kumagai and Oba's correction, with r²SCAN's static permittivity (a mean of 11.7), and the two cells are aligned by the potential at the atoms farthest from the cores. A charge counts only where our own test finds its carriers bound to the defect, and not spread through the cell or along a core. A carrier that only a hybrid's own relaxation would trap is missed.", "search": "At the core the learned potential PET-MAD made 79 relaxations, from unlike sites and from random leaps. At each charge of the main search another learned potential relaxed 59 starts. DFT relaxed 14 structures: the lowest of those and some sites picked for their strain or bonding, and at other charges its own lowest and some with a bond opened. The perfect crystal was searched likewise, with 8 in DFT.", "known_errors": "This kind of calculation missed its small check against measurements. In Si, r²SCAN binds neutral O 44% and neutral B 90% more strongly than measured, and neutral Au 53% more weakly, though measurements average over sites. A weaker check of sites, mostly against images of nitride alloys, passed with 9 of 10: in eight cases in GaN, AlN and diamond (four from one experiment) r²SCAN puts the solute on the observed side of the core, as its size alone would, and in GaN it picks the dislocation that gathers more Al, but not the one that gathers more Mg. Binding energies in other hosts, and the charge levels, are unchecked. In 15 repeats, a cell with 1.8 times the atoms changed r²SCAN's binding by 0.025 eV (3%) on average, and by up to 0.08 eV (20%) for a charged dopant in GaAs. In 5, a longer line changed it by 0.016 eV (1%) on average. In 29 random cases, two searches from different seeds, one twice as wide and neither with exchanges of atoms, gave main values within 0.05 eV in 25. For a vacancy and an interstitial in SiC they differed by 0.6 and 0.7 eV (19 and 66%). In 6 cases the energy at some charge differed by over 0.1 eV, so the other charges and the levels are less sure. On 67 bindings in 14 semiconductors, r²SCAN in VASP differed by 0.024 eV (2%) on average, and at most by 0.18 eV (43%), for Cu in InP. That leaves out five in which VASP ended in another spin state, and those in which it gave no value. In 58 tests of r²SCAN, PBEsol and RPBE on small cells, these settings gave forces within 0.5% of those at 600 eV with the default cores.", "doubts": ["Some of these results are doubtful; see the notes after them."], "charge": {"at_the_core": 0, "in_the_perfect_crystal": -1}, "binding_energy_eV": {"r²SCAN": 1.75, "HSE06": 1.98, "dielectric-dependent r²SCAN hybrid": 1.86}, "agreement": "All find attraction. They span 0.23 eV, or 12% of their mean size.", "by_charge": {"+3": {"r²SCAN at the core": "leaves holes in a band", "r²SCAN in the perfect crystal": "leaves holes in a band"}, "+1": {"r²SCAN at the core": "4 Si at 2.29–2.34 Å, 0.0 μB", "r²SCAN in the perfect crystal": "4 Si at 2.31–2.32 Å, 0.0 μB", "binding_eV": {"r²SCAN": 2.03, "HSE06": 2.48}}, "0": {"r²SCAN at the core": "4 Si at 2.27–2.33 Å, 1.0 μB", "r²SCAN in the perfect crystal": "4 Si at 2.30–2.31 Å, 1.0 μB", "binding_eV": {"r²SCAN": 1.83, "HSE06": 2.11}}, "−1": {"r²SCAN at the core": "4 Si at 2.25–2.37 Å, 0.0 μB", "r²SCAN in the perfect crystal": "4 Si at 2.28 Å, 0.0 μB", "binding_eV": {"r²SCAN": 1.46, "HSE06": 1.59}}, "−2": {"r²SCAN at the core": "not calculated", "r²SCAN in the perfect crystal": "4 Si at 2.26–2.27 Å, 1.0 μB"}, "−3": {"r²SCAN at the core": "not calculated", "r²SCAN in the perfect crystal": "4 Si at 2.24 Å, 0.0 μB, and metastable, as freeing carriers to a band gains 0.31 eV"}}, "charge_levels": {"about": "Transitions between the charges that count, in eV above the perfect crystal's valence edge, so with no shallow, hydrogen-like ones. HSE06 has only the charges that r²SCAN makes stable, or nearly so, in or near its gap, at the core or in the crystal. The core's are given only within the window in which the clean core stays neutral, as judged by the clean array's bands and by opening a bond to trap two carriers.", "r²SCAN": {"crystal's_gap": 0.77, "in_the_perfect_crystal": {"+1/0": 0.09, "0/−1": 0.3, "−1/−2": 0.74}, "window": [0.21, 0.34], "at_the_core": {"+1/0": 0.29}, "binding_eV_with_the_Fermi_level_at_the_window's_ends": [1.91, 1.8]}, "HSE06": {"crystal's_gap": 1.15, "in_the_perfect_crystal": {"+1/0": 0.17, "0/−1": 0.45, "−1/−2": 0.97}, "window": [0.23, 0.73], "at_the_core": {"+1/0": 0.54}, "binding_eV_with_the_Fermi_level_at_the_window's_ends": [2.42, 1.83]}}, "by_place": {"about": "r²SCAN's binding at each unlike place that it relaxed, with the charge −1 there and in the perfect crystal. It leaves out 3 where the defect didn't hold that charge or the other dislocation changed, which may be lower.", "columns": ["x from the core's middle (Å)", "y", "the clean site's volume (% over the crystal's)", "nearest atoms", "binding (eV)"], "rows": [[-0.6, 0.5, 2.6, "4 Si at 2.25–2.37 Å", 1.46], [-0.4, -3.7, 15.1, "4 Si at 2.35–2.41 Å", 0.78], [-9.8, 8.7, 0.2, "4 Si at 2.28–2.29 Å", 0.12, "between the dislocations"]]}, "structures_in_r²SCAN": {"about": "Of the main states. Atoms are given in Å from the guest, with z along the line, and at the core y normal to {111}. The crystal's nearest neighbours are 2.36 Å apart. A Löwdin charge depends on its basis, and suits only a comparison of the two places.", "clean_core": {"period_ang": 7.7, "in_7.70_ang_of_line": {"rings_of_3_4_5_or_7_atoms": {"5": 5, "7": 6}, "atoms_without_their_four_usual_neighbours": {}}, "shortest_and_longest_bonds_ang": {"Si–Si": [2.28, 2.54]}, "least_and_greatest_bond_angle_deg": [91, 138]}, "at_the_core": {"ang_from_the_core's_middle": 2.6, "side": "the extra half-plane's (compressed)", "clean_site's_Voronoi_volume_percent_over_the_crystal's": -0.3, "clean_site's_neighbours": {"Si": 4}, "electron's_potential_energy_at_the_clean_site_over_the_far_atoms'_eV": 0.26, "nearest_atoms": "4 Si at 2.27–2.33 Å", "ang_off_its_site": 0.18, "host_atoms_that_moved_over_0.3_bonds": 0, "Lowdin_charge_e": 0.76, "moment_added_to_the_cell_muB": 1.0, "guest's_Hirshfeld_moment_muB": 0.12, "atoms": ["Cu 0.00 0.00 0.00", "Si -1.08 0.88 1.79", "Si 1.94 0.89 -0.84", "Si -0.70 1.04 -1.94", "Si 0.43 -1.91 1.27", "Si 2.95 0.14 1.14", "Si -2.83 0.03 -1.81", "Si -1.37 -3.10 0.40", "Si 2.67 -2.17 0.89", "Si -3.13 -0.07 1.98", "Si -2.49 -2.31 -1.61", "Si -0.04 0.29 3.75", "Si -1.11 3.20 1.67", "Si 2.12 3.19 -0.56", "Si 2.09 0.99 3.19", "Si 0.04 0.38 -4.04", "Si -1.07 3.30 -2.14", "Si 3.13 0.10 -2.70", "Si 0.41 -1.96 3.65", "Si -4.13 0.76 0.01"]}, "in_the_perfect_crystal": {"nearest_atoms": "4 Si at 2.28 Å", "ang_off_its_site": 0.01, "host_atoms_that_moved_over_0.3_bonds": 0, "Lowdin_charge_e": 0.78, "moment_added_to_the_cell_muB": 0.0, "charge_correction_eV": 0.07, "atoms": ["Cu 0.00 0.00 0.00", "Si -0.09 2.28 -0.15", "Si 1.20 -0.68 -1.82", "Si 1.04 -0.90 1.82", "Si -2.18 -0.68 0.14", "Si 1.13 -3.05 -1.88", "Si 3.26 -0.05 1.88", "Si -2.20 -3.05 0.05", "Si 2.15 3.09 -0.05", "Si -1.11 3.09 1.84", "Si -3.29 0.02 -1.84", "Si 0.00 -0.05 3.78", "Si 0.04 0.02 -3.78", "Si 1.13 -3.21 1.98", "Si 3.40 0.00 -1.97", "Si -3.41 0.00 1.98", "Si -1.14 3.21 -1.98"]}}, "notes_on_the_results": {"doubts": ["In r²SCAN the clean cell would itself take up charge at that Fermi level, so the neutral line isn't the true reference there."]}, "run_times": ["r²SCAN relaxation of the host alone in the dipole's cell, with a search for lower electronic states, in our DFT code (576 atoms): 521 s on 32 vCPUs (Intel Xeon).", "a search of a defect's sites and shapes, with the learned potential PET-MAD, 2 runs (576 atoms): 173 to 210 s each on 16 vCPUs (Intel Xeon).", "r²SCAN relaxation of the defect in the dipole's cell, with a search for lower electronic states, in our DFT code, 14 runs (576 atoms): 42 to 169 s each on one H100.", "relaxations with a learned potential, and not DFT, 10 runs (576 atoms): 3 to 15 s each on one shared H100.", "r²SCAN relaxation of the host after the guest has left, in the dipole's cell, with a search for lower electronic states, in our DFT code, 2 runs (576 atoms): 26 to 29 s each on one H100.", "HSE06 single point of the defect in the dipole's cell, with a search for lower electronic states, in our DFT code, 3 runs (576 atoms): 59 to 69 s each on one H100.", "HSE06 single point of the host alone in the dipole's cell, with a search for lower electronic states, in our DFT code (576 atoms): 46 s on one H200.", "r²SCAN relaxation of carriers that the clean core traps, in the dipole's cell, with a search for lower electronic states, in our DFT code, 2 runs (576 atoms): 480 to 506 s each on 32 vCPUs (AMD EPYC).", "dielectric-dependent r²SCAN hybrid single point of the defect in the dipole's cell, with a search for lower electronic states, in our DFT code (576 atoms): 76 s on one H100.", "dielectric-dependent r²SCAN hybrid single point of the host alone in the dipole's cell, with a search for lower electronic states, in our DFT code (576 atoms): 60 s on one H200.", "r²SCAN relaxation of the host alone in the perfect supercell, with a search for lower electronic states, in our DFT code (576 atoms): 321 s on 32 vCPUs (AMD EPYC).", "r²SCAN relaxation of the defect in the perfect supercell, with a search for lower electronic states, in our DFT code, 8 runs (576 atoms): 46 to 87 s each on one H100.", "HSE06 single point of the defect in the perfect supercell, with a search for lower electronic states, in our DFT code, 5 runs (576 atoms): 63 to 137 s each on one H100.", "HSE06 single point of the host alone in the perfect supercell, with a search for lower electronic states, in our DFT code (576 atoms): 47 s on one H100.", "dielectric-dependent r²SCAN hybrid single point of the defect in the perfect supercell, with a search for lower electronic states, in our DFT code (576 atoms): 117 s on one H100.", "dielectric-dependent r²SCAN hybrid single point of the host alone in the perfect supercell, with a search for lower electronic states, in our DFT code (576 atoms): 56 s on one H200."]}